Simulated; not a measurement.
{"formula": "TiCo2Al3", "space_group": "P4/mmm", "property": "magnetic moments under pressure", "method": {"name": "r²SCAN, from cells of slightly less and more volume with the shape and atoms relaxed, at 0 K", "program": "dft", "known_error": "In our tests of r²SCAN on three strongly magnetic metals, the net moment's fall with pressure was within 12% of the measured one in two of them, but three times too small in YFe₂, and in 29 crystals whose d ln m/d ln V was 1 or more, another meta-GGA found no magnetic order in half, and typically differed by a factor of two in the rest."}, "notes": ["The remaining notes are on the crystal's structure and ground state.", "r²SCAN puts the magnetic metals Cr, Fe and Co too low in energy beside many of their compounds, so one that has been made can seem unstable, most of all where that element is among its competing phases.", "r²SCAN can give a metal moments that are too large, or that the real one lacks, and can choose the wrong order."], "caution": "The crystal's structure or ground state is in some doubt; see the notes after the results.", "structure": {"cell": {"a": 2.837, "c": 9.638}, "sites": [["Ti", "1a", 0, 0, 0], ["Co", "2g", 0, 0, 0.352], ["Al", "1d", 0.5, 0.5, 0.5], ["Al", "2h", 0.5, 0.5, 0.2065]], "relaxed_in": "r²SCAN", "starting_structure": "a calculated one from the Alexandria database"}, "values": {"log_moment_slope_with_log_volume": 4.25, "hydrostatic_bulk_modulus_GPa": 146}, "ground_state": {"method": "r²SCAN", "program": "dft", "energy_above_hull_meV_per_atom": 40, "magnetic_order": "antiferromagnetic"}, "notes_on_the_results": {"notes": ["With 2% less and more volume (steps of 0.02 in ln V), and the shape and atoms relaxed, in the same magnetic order, the pressure changes by +3.05 and −2.80 GPa, which is a bulk modulus of 146 GPa. Each 1% of volume changes a by 0.33% and c by 0.35%.", "The integral of the spin density's size, which is 0.28 μB per atom, changes by −8.68% when squeezed and by +8.30% when stretched, so d ln m/d ln V is 4.25.", "The remaining notes are on the crystal's structure and ground state.", "In its magnetic order, a distortion strains the crystal by up to 0.8%, which is averaged out in the structure that is given."]}, "run_times": {"this_property": ["r²SCAN relaxation in a fixed cell, 8 runs (12 atoms, 576 k-points, spin-polarised): from 17 s (1 step) to 40 s (3 steps) on 16 vCPUs (AMD EPYC), summing to 4.0 min."]}}